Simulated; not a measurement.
{"formula": "BaNiMo2O8", "space_group": "R-3", "property": "band gap and magnetic moments under pressure", "method": {"name": "r²SCAN+U (U = 2.4 eV on Ni and 2.7 eV on Mo), from cells of slightly less and more volume with the shape and atoms relaxed, at 0 K", "program": "dft", "known_error": "In our tests of r²SCAN on nine mostly stiff crystals without moments, the gap's dE/d ln V was on average 1.0 eV from the measured one and its dE/dP 7 meV per GPa, though a soft crystal's error per GPa can be many times that, and those tests say nothing of a magnet's slopes."}, "notes": ["The remaining notes are on the crystal's structure and ground state.", "In our tests on oxides of divalent Mn or Ni, the gap in r²SCAN with a U was mostly too narrow, by up to 1.8 eV.", "r²SCAN+U can choose the wrong magnetic order, or give one to a crystal that really has none."], "caution": "The crystal's structure or ground state is in some doubt; see the notes after the results.", "values": {"gap_slope_with_pressure_meV_per_GPa": -45.5, "gap_slope_with_log_volume_eV": 2.13, "least_direct_gap_slope_with_log_volume_eV": 1.49, "log_moment_slope_with_log_volume": 0.0, "hydrostatic_bulk_modulus_GPa": 46.9}, "structure": {"cell": {"a": 5.174, "c": 22.037}, "sites": [["Ba", "3a", 0, 0, 0], ["Ni", "3b", 0, 0, 0.5], ["Mo", "6c", 0, 0, 0.2391], ["O", "6c", 0, 0, 0.3192], ["O", "18f", 0.0048, 0.3437, 0.1132]], "relaxed_in": "r²SCAN+U (U = 2.4 eV on Ni and 2.7 eV on Mo)", "starting_structure": "a calculated one from the Alexandria database"}, "ground_state": {"method": "r²SCAN+U", "program": "dft", "energy_above_hull_meV_per_atom": 74, "band_gap_eV": 3.76, "magnetic_order": "ferromagnetic", "kind_of_order_is_decided_in_this_method": false}, "notes_on_the_results": {"notes": ["With 2% less and more volume (steps of 0.02 in ln V), and the shape and atoms relaxed, in the same magnetic order, the pressure changes by +1.00 and −0.87 GPa, which is a bulk modulus of 46.9 GPa. Each 1% of volume changes a by 0.18% and c by 0.64%.", "The r²SCAN+U gap changes by −45 meV when squeezed and by +41 meV when stretched, so dE/d ln V is 2.13 eV and dE/dP is −45.5 meV per GPa.", "The least direct gap changes by −32 meV when squeezed and by +28 meV when stretched, so its dE/d ln V is 1.49 eV and its dE/dP is −31.9 meV per GPa.", "The integral of the spin density's size, which is 0.17 μB per atom, changes by 0.00% when squeezed and by 0.00% when stretched, so d ln m/d ln V is 0.00. The net moment doesn't change.", "The remaining notes are on the crystal's structure and ground state.", "The magnetic order is undecided, since the lowest states are too close to rank with confidence."]}, "run_times": {"this_property": ["r²SCAN+U relaxation in a fixed cell, 7 runs (12 atoms, 196 k-points, spin-polarised): from 10 s (3 steps) to 19 s (5 steps) on 16 vCPUs, summing to 92 s.", "r²SCAN+U single point with band energies, 3 runs (12 atoms, 196 k-points, bands at 35 k-points, spin-polarised): 9 to 17 s each on 16 vCPUs, summing to 37 s.", "Together these used 34 vCPU-minutes."]}}